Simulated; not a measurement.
{"material": "Ti on CdZnTe₂(001)", "family": "semiconductors under one contact", "design": {"semiconductor": "CdZnTe2", "face": "(001)", "contact": "Ti"}, "name": "Ti on CdZnTe₂(001)", "semiconductor": "CdZnTe2", "semiconductor_face": "(001)", "contact": "Ti", "contact_structure": "hcp", "contact_space_group": "P6_3/mmc", "spin": "none, so any magnetic order is left out", "terminating_element": null, "segregated_element": null, "method": "Periodic cells of alternating semiconductor and contact, each with two interfaces and its own orientation of the contact, which takes the strain. The learned potential PET-MAD chose each cell's endings and arrangement. Our DFT code then relaxed all but the semiconductor's middle in r²SCAN (PAW, 480 eV). A barrier joins r²SCAN's Fermi level to the bulk's HSE06 band edges through the electrostatic potential in that middle, with spin–orbit coupling in the valence edge. It and the interface energy are means of the cell's two interfaces. The interface energy is against the bulk semiconductor and the strained contact, whose strain energy is the learned potential's, at the chemical potentials given, which are in the middle of any range that is left free, and against the pure element for any added atoms. That with no reservoir has each cell at the potentials that favour it least, of those that the two crystals allow with the difference between the two mixed elements held as given. A relaxation has settled once its forces are under 0.12 eV/Å and the next step promises under 0.03 eV, or once they are under 0.35 eV/Å and two steps have gained under 0.03 eV.", "check_against_measurements": {"summary": "The calculated electron barriers were compared with 84 published values, for cleanly laid metals and a few silicides on 16 semiconductors, and their difference between two semiconductors under one contact was 0.42 eV off (root mean square), or 0.38 eV without two partly finished cases. Diamond, SiC, GaN and ZnO were then set aside, as their barriers had been 0.6 to 1.2 eV off in separate checks of changing the contact, and on the other eleven it was 0.30 eV off, against 0.58 eV for predicting none, with barriers that were 0.16 eV too low on average, and nearly 0.4 eV on ZnS, ZnTe and CdTe. The difference between two contacts on one III–V crystal was worse than predicting none, and so was that between two nitrides or other such compounds on Si or Ge. On Ge, counting a later comparison, six of the seven contacts that were calculated under 0.35 eV measure 0.49 to 0.60. The ordered alloys, InAs, GaSb, AlSb, AlP, BP, BAs, BeTe, CdSe, the polar faces of CdS, compound contacts on any of these but Si and Ge, hole barriers, interface energies and the effect of changing the face are unchecked.", "properties": {"electron barrier": {"bar": "missed, with an error in a change of 0.42 eV, against a bar of 0.40 and 1.50 for predicting no change, once two partly finished cases are counted", "least_change_taken_as_resolved": "0.45 eV"}}, "failed": {"a barrier's change between two contacts on one III–V crystal": "an error in a change of 0.22 eV, against a bar of 0.40 and 0.17 for predicting no change", "a barrier's change between two nitrides or other such compounds on Si or Ge": "an error in a change of 0.36 eV, against a bar of 0.40 and 0.26 for predicting no change"}}, "notes": ["every interface is clean and at 0 K; the search lets the outer 3 to 4 Å of each crystal mix, which for a reactive metal can take up most or all of the contact, as that may be only 11 Å thick", "the search is short and can miss the lowest arrangement, and the barriers have no image lowering or band bending", "the k-mesh is shifted to leave out the zone's centre, so states at a band's very edge aren't sampled; a negative barrier means that the Fermi level lies in the band, and its size is rough", "VASP supplied the band edges' small steps from the k-mesh to the true extrema, and the spin–orbit shift", "the two mixed elements' chemical potentials differ as the energies of formation of CdTe and ZnTe do, or as nearly as the contact allows", "CdZnTe₂ is an ordered crystal, which stands for the alloy with equal parts", "a parent compound's calculated gap is 0.2 to 0.4 eV too narrow, so this crystal's is probably narrower than the real alloy's"], "caution": "Some of these results are doubtful; see the notes after them.", "electron_barrier_eV": 0.9, "hole_barrier_eV": 0.58, "hse06_band_gap_eV": 1.48, "interface_energy_J_per_m2": 0.14, "interface_energy_with_no_reservoir_J_per_m2": 0.42, "values_are": "means over the cells", "cells_without_a_result": 0, "barrier_standard_error_eV": 0.1, "barrier_standard_error_is": "from the 0.14 eV by which such a contact's cells usually scatter", "chemical_potentials_against_the_elements_eV": {"Cd": -0.56, "Zn": -0.56, "Te": -0.56, "Ti": 0.0}, "cells": [{"contact_face": "(10-10)", "contact_strains_percent": [1.5, -3.7], "area_angstrom2": 79.8, "formula": "Cd16Te37Ti60Zn16", "electron_barrier_eV": 0.82, "hole_barrier_eV": 0.66, "interface_energy_J_per_m2": -0.0, "rough_electron_barriers_at_the_semiconductors_upper_and_lower_faces_from_the_field_in_its_middle_eV": [0.72, 0.92], "k_mesh": [4, 4, 1], "largest_force_eV_per_angstrom": 0.067, "relaxation_settled": true, "thickest_mixed_layer_angstrom": 0.9, "contact_atoms": 60, "contact_atoms_over_3.6_angstrom_from_the_semiconductors": 34, "structure_from_the_learned_potential": {"lattice_angstrom": [[8.936, 0.0, 0.0], [0.0, 8.936, 0.0], [4.074, 4.478, 40.179]], "species": ["Ti", "Ti", "Ti", "Ti", "Ti", "Ti", "Ti", "Ti", "Ti", "Ti", "Ti", "Ti", "Ti", "Ti", "Te", "Ti", "Ti", "Ti", "Ti", "Te", "Te", "Te", "Te", "Cd", "Cd", "Cd", "Cd", "Te", "Te", "Te", "Te", "Zn", "Zn", "Zn", "Zn", "Te", "Te", "Te", "Te", "Cd", "Cd", "Cd", "Cd", "Te", "Te", "Te", "Te", "Zn", "Zn", "Zn", "Zn", "Te", "Te", "Te", "Te", "Cd", "Cd", "Cd", "Cd", "Te", "Te", "Te", "Te", "Zn", "Zn", "Zn", "Zn", "Te", "Te", "Te", "Te", "Cd", "Cd", "Cd", "Cd", "Te", "Te", "Te", "Te", "Zn", "Zn", "Zn", "Zn", "Ti", "Te", "Te", "Te", "Te", "Ti", "Ti", "Ti", "Ti", "Ti", "Ti", "Ti", "Ti", "Ti", "Ti", "Ti", "Ti", "Ti", "Ti", "Ti", "Ti", "Ti", "Ti", "Ti", "Ti", "Ti", "Ti", "Ti", "Ti", "Ti", "Ti", "Ti", "Ti", "Ti", "Ti", "Ti", "Ti", "Ti", "Ti", "Ti", "Ti", "Ti", "Ti", "Ti", "Ti", "Ti"], "cartesian_positions_angstrom": [[1.94, 2.394, -17.069], [5.412, 2.342, -16.84], [8.064, 2.55, -16.734], [5.182, 6.918, -16.639], [2.28, 6.92, -16.701], [8.191, 6.761, -16.746], [3.716, 4.433, -15.87], [0.766, 4.538, -15.646], [0.718, 0.281, -15.725], [3.715, 0.415, -15.75], [6.731, 0.19, -15.484], [6.664, 4.612, -15.403], [3.676, 6.852, -14.354], [0.821, 6.848, -14.297], [2.251, 2.51, -14.27], [5.402, 2.391, -14.097], [8.124, 2.4, -14.057], [6.725, 6.837, -13.839], [2.237, 0.037, -13.216], [4.872, 4.834, -13.068], [8.525, 4.854, -12.981], [4.983, 8.854, -13.054], [8.431, 8.845, -13.009], [6.72, 2.319, -11.375], [2.235, 6.99, -11.232], [6.693, 6.77, -10.888], [2.246, 1.291, -10.679], [4.582, 2.246, -9.343], [8.839, 2.244, -9.337], [0.073, 6.702, -9.271], [4.38, 6.697, -9.273], [-0.02, 0.027, -7.841], [0.007, 4.448, -7.838], [4.489, 0.029, -7.845], [4.463, 4.444, -7.838], [6.702, 8.936, -6.376], [6.702, 4.468, -6.376], [2.234, 0.0, -6.376], [2.234, 4.468, -6.376], [6.702, 6.702, -4.653], [6.702, 2.234, -4.653], [2.234, 6.702, -4.653], [2.234, 2.234, -4.653], [8.936, 6.702, -2.929], [0.0, 2.234, -2.929], [4.468, 6.702, -2.929], [4.468, 2.234, -2.929], [0.0, 0.0, -1.464], [0.0, 4.468, -1.464], [4.468, 0.0, -1.464], [4.468, 4.468, -1.464], [6.702, 8.936, 0.0], [6.702, 4.468, 0.0], [2.234, 0.0, 0.0], [2.234, 4.468, 0.0], [6.702, 6.702, 1.724], [6.702, 2.234, 1.724], [2.234, 6.702, 1.724], [2.234, 2.234, 1.724], [8.936, 6.702, 3.447], [0.0, 2.234, 3.447], [4.468, 6.702, 3.447], [4.468, 2.234, 3.447], [0.0, 0.0, 4.912], [0.0, 4.468, 4.912], [4.468, 0.0, 4.912], [4.468, 4.468, 4.912], [6.702, 8.936, 6.376], [6.702, 4.468, 6.376], [2.234, 0.0, 6.376], [2.234, 4.468, 6.376], [6.815, 6.693, 8.078], [6.492, 2.246, 8.054], [2.407, 6.721, 8.117], [2.137, 2.215, 8.136], [4.646, 6.67, 9.818], [8.715, 2.251, 9.79], [4.369, 2.078, 9.865], [0.116, 6.794, 9.888], [4.27, 4.378, 11.305], [8.855, 4.407, 11.359], [5.397, 8.852, 11.435], [8.23, 0.232, 11.532], [0.098, 6.781, 12.755], [1.887, 2.53, 12.976], [2.781, 7.213, 12.995], [6.444, 6.115, 13.378], [6.035, 2.723, 13.533], [6.759, 8.909, 13.822], [3.884, 0.658, 13.931], [3.69, 4.476, 13.964], [8.789, 4.327, 14.095], [0.765, 0.153, 14.178], [4.654, 7.016, 15.279], [1.624, 6.481, 15.444], [7.894, 7.019, 15.623], [1.879, 2.541, 15.747], [7.751, 2.06, 15.673], [4.697, 2.316, 15.995], [6.25, 4.568, 15.871], [3.049, 0.049, 16.463], [3.499, 4.783, 16.633], [5.984, 0.045, 16.655], [0.407, 0.229, 16.822], [-0.006, 4.436, 16.726], [6.492, 2.564, 18.108], [6.092, 6.572, 17.895], [3.102, 2.176, 18.266], [3.34, 7.028, 18.344], [0.289, 2.395, 18.577], [0.471, 6.794, 18.084], [4.65, 4.487, 19.098], [4.956, 0.343, 19.238], [1.868, 4.598, 18.948], [1.553, 0.108, 19.388], [7.796, 4.774, 19.318], [7.638, -0.054, 18.94], [4.789, 2.48, 20.995], [5.016, 6.794, 20.554], [1.989, 2.491, 20.868], [1.711, 6.724, 20.704], [7.672, 2.215, 20.782], [7.839, 7.035, 21.041], [3.334, 4.752, 21.97], [3.339, 0.069, 21.584], [0.304, 4.54, 21.745], [0.551, 0.269, 21.979], [6.388, 4.635, 21.765], [6.112, 0.21, 21.906]]}, "structure_relaxed_in_r2scan": {"lattice_angstrom": [[8.936, 0.0, 0.0], [0.0, 8.936, 0.0], [4.092, 4.501, 40.154]], "species": ["Ti", "Ti", "Ti", "Ti", "Ti", "Ti", "Ti", "Ti", "Ti", "Ti", "Ti", "Ti", "Ti", "Ti", "Te", "Ti", "Ti", "Ti", "Ti", "Te", "Te", "Te", "Te", "Cd", "Cd", "Cd", "Cd", "Te", "Te", "Te", "Te", "Zn", "Zn", "Zn", "Zn", "Te", "Te", "Te", "Te", "Cd", "Cd", "Cd", "Cd", "Te", "Te", "Te", "Te", "Zn", "Zn", "Zn", "Zn", "Te", "Te", "Te", "Te", "Cd", "Cd", "Cd", "Cd", "Te", "Te", "Te", "Te", "Zn", "Zn", "Zn", "Zn", "Te", "Te", "Te", "Te", "Cd", "Cd", "Cd", "Cd", "Te", "Te", "Te", "Te", "Zn", "Zn", "Zn", "Zn", "Ti", "Te", "Te", "Te", "Te", "Ti", "Ti", "Ti", "Ti", "Ti", "Ti", "Ti", "Ti", "Ti", "Ti", "Ti", "Ti", "Ti", "Ti", "Ti", "Ti", "Ti", "Ti", "Ti", "Ti", "Ti", "Ti", "Ti", "Ti", "Ti", "Ti", "Ti", "Ti", "Ti", "Ti", "Ti", "Ti", "Ti", "Ti", "Ti", "Ti", "Ti", "Ti", "Ti", "Ti", "Ti"], "cartesian_positions_angstrom": [[1.987, 2.321, -17.062], [5.39, 2.356, -16.832], [8.062, 2.541, -16.719], [5.111, 6.884, -16.688], [2.245, 6.962, -16.696], [8.192, 6.763, -16.753], [3.708, 4.445, -15.878], [0.75, 4.53, -15.683], [0.636, 0.278, -15.773], [3.743, 0.407, -15.748], [6.722, 0.182, -15.494], [6.669, 4.618, -15.356], [3.7, 6.859, -14.414], [0.752, 6.864, -14.375], [2.246, 2.569, -14.257], [5.401, 2.407, -14.108], [8.112, 2.406, -14.055], [6.74, 6.861, -13.847], [2.232, 0.092, -13.34], [4.869, 4.863, -13.06], [8.53, 4.873, -12.986], [4.962, 8.862, -13.038], [8.446, 8.854, -12.972], [6.703, 2.339, -11.359], [2.229, 7.106, -11.29], [6.694, 6.741, -10.852], [2.247, 1.154, -10.675], [4.551, 2.245, -9.356], [8.866, 2.241, -9.357], [0.102, 6.695, -9.291], [4.357, 6.695, -9.297], [-0.023, 0.027, -7.851], [0.006, 4.438, -7.846], [4.491, 0.027, -7.851], [4.462, 4.44, -7.844], [6.702, 8.936, -6.376], [6.702, 4.468, -6.376], [2.234, 0.0, -6.376], [2.234, 4.468, -6.376], [6.702, 6.702, -4.653], [6.702, 2.234, -4.653], [2.234, 6.702, -4.653], [2.234, 2.234, -4.653], [8.936, 6.702, -2.929], [0.0, 2.234, -2.929], [4.468, 6.702, -2.929], [4.468, 2.234, -2.929], [0.0, 0.0, -1.464], [0.0, 4.468, -1.464], [4.468, 0.0, -1.464], [4.468, 4.468, -1.464], [6.702, 8.936, 0.0], [6.702, 4.468, 0.0], [2.234, 0.0, 0.0], [2.234, 4.468, 0.0], [6.702, 6.702, 1.724], [6.702, 2.234, 1.724], [2.234, 6.702, 1.724], [2.234, 2.234, 1.724], [8.936, 6.702, 3.447], [0.0, 2.234, 3.447], [4.468, 6.702, 3.447], [4.468, 2.234, 3.447], [0.0, 0.0, 4.912], [0.0, 4.468, 4.912], [4.468, 0.0, 4.912], [4.468, 4.468, 4.912], [6.702, 8.936, 6.376], [6.702, 4.468, 6.376], [2.234, 0.0, 6.376], [2.234, 4.468, 6.376], [6.784, 6.691, 8.082], [6.493, 2.249, 8.061], [2.415, 6.716, 8.116], [2.141, 2.219, 8.134], [4.634, 6.672, 9.845], [8.718, 2.243, 9.797], [4.365, 2.104, 9.865], [0.105, 6.791, 9.87], [4.254, 4.384, 11.333], [8.845, 4.397, 11.34], [5.384, 8.884, 11.436], [8.185, 0.238, 11.538], [0.067, 6.795, 12.722], [1.879, 2.549, 12.941], [2.751, 7.18, 12.962], [6.443, 6.122, 13.375], [6.005, 2.719, 13.562], [6.73, 8.932, 13.836], [3.852, 0.608, 13.969], [3.688, 4.454, 14.004], [8.812, 4.387, 14.1], [0.769, 0.178, 14.104], [4.668, 7.006, 15.276], [1.618, 6.572, 15.439], [7.915, 7.029, 15.594], [1.906, 2.493, 15.72], [7.773, 2.089, 15.686], [4.706, 2.334, 16.023], [6.291, 4.588, 15.898], [3.086, 0.053, 16.498], [3.432, 4.767, 16.62], [5.996, 0.061, 16.652], [0.426, 0.209, 16.748], [0.038, 4.442, 16.682], [6.513, 2.586, 18.15], [6.149, 6.608, 17.943], [3.154, 2.223, 18.257], [3.361, 7.009, 18.308], [0.312, 2.371, 18.498], [0.495, 6.791, 18.088], [4.647, 4.52, 19.039], [4.97, 0.307, 19.21], [1.895, 4.617, 18.999], [1.632, 0.143, 19.335], [7.866, 4.759, 19.287], [7.671, -0.029, 18.914], [4.757, 2.467, 20.937], [5.012, 6.793, 20.576], [1.954, 2.517, 20.89], [1.73, 6.773, 20.705], [7.742, 2.233, 20.753], [7.841, 7.039, 20.97], [3.341, 4.768, 21.905], [3.344, 0.063, 21.584], [0.278, 4.6, 21.721], [0.544, 0.255, 21.885], [6.391, 4.608, 21.594], [6.145, 0.23, 21.863]]}}, {"contact_face": "(0001)", "contact_strains_percent": [0.2, -5.8], "area_angstrom2": 119.8, "formula": "Cd24Te56Ti110Zn24", "electron_barrier_eV": 0.97, "hole_barrier_eV": 0.51, "interface_energy_J_per_m2": 0.27, "depth_of_the_deepest_atom_whose_bonding_differs_from_the_bulks_angstrom": 3.4, "k_mesh": [4, 2, 1], "largest_force_eV_per_angstrom": 0.09, "relaxation_settled": true, "thickest_mixed_layer_angstrom": 2.1, "contact_atoms": 110, "contact_atoms_over_3.6_angstrom_from_the_semiconductors": 66, "structure_from_the_learned_potential": {"lattice_angstrom": [[4.468, 8.936, 0.0], [-8.936, 8.936, 0.0], [1.709, -4.751, 42.682]], "species": ["Ti", "Ti", "Ti", "Ti", "Ti", "Ti", "Ti", "Ti", "Ti", "Ti", "Ti", "Ti", "Ti", "Ti", "Ti", "Ti", "Ti", "Ti", "Te", "Ti", "Ti", "Ti", "Ti", "Ti", "Ti", "Ti", "Ti", "Ti", "Ti", "Ti", "Ti", "Te", "Te", "Te", "Te", "Te", "Te", "Cd", "Cd", "Cd", "Cd", "Cd", "Cd", "Te", "Te", "Te", "Te", "Te", "Te", "Zn", "Zn", "Zn", "Zn", "Zn", "Zn", "Te", "Te", "Te", "Te", "Te", "Te", "Cd", "Cd", "Cd", "Cd", "Cd", "Cd", "Te", "Te", "Te", "Te", "Te", "Te", "Zn", "Zn", "Zn", "Zn", "Zn", "Zn", "Te", "Te", "Te", "Te", "Te", "Te", "Cd", "Cd", "Cd", "Cd", "Cd", "Cd", "Te", "Te", "Te", "Te", "Te", "Te", "Zn", "Zn", "Zn", "Zn", "Zn", "Zn", "Te", "Te", "Te", "Te", "Te", "Te", "Cd", "Cd", "Cd", "Cd", "Cd", "Cd", "Te", "Te", "Te", "Te", "Te", "Te", "Zn", "Zn", "Zn", "Zn", "Zn", "Te", "Te", "Te", "Te", "Ti", "Te", "Ti", "Ti", "Ti", "Ti", "Ti", "Ti", "Ti", "Te", "Ti", "Ti", "Ti", "Ti", "Te", "Zn", "Ti", "Ti", "Ti", "Ti", "Ti", "Ti", "Ti", "Ti", "Ti", "Ti", "Ti", "Ti", "Ti", "Ti", "Ti", "Ti", "Ti", "Ti", "Ti", "Ti", "Ti", "Ti", "Ti", "Ti", "Ti", "Ti", "Ti", "Ti", "Ti", "Ti", "Ti", "Ti", "Ti", "Ti", "Ti", "Ti", "Ti", "Ti", "Ti", "Ti", "Ti", "Ti", "Ti", "Ti", "Ti", "Ti", "Ti", "Ti", "Ti", "Ti", "Ti", "Ti", "Ti", "Ti", "Ti", "Ti", "Ti", "Ti", "Ti", "Ti", "Ti", "Ti", "Ti", "Ti", "Ti", "Ti", "Ti", "Ti"], "cartesian_positions_angstrom": [[1.916, 4.148, -16.886], [-5.19, 15.18, -16.802], [-1.286, 11.866, -16.674], [-7.596, 8.139, -16.702], [2.035, 11.43, -16.565], [-2.305, 14.423, -16.592], [-3.099, 9.931, -16.643], [-4.851, 7.926, -16.452], [0.867, 6.907, -16.574], [-5.991, 10.5, -16.524], [-3.956, 5.088, -16.209], [-2.051, 7.221, -16.332], [0.264, 1.968, -16.379], [-0.136, 9.34, -16.377], [-4.324, 12.643, -16.028], [-0.697, 4.648, -15.872], [3.085, 8.703, -15.872], [-3.796, 15.375, -14.604], [0.395, 11.58, -14.428], [-7.086, 12.068, -14.482], [2.206, 6.147, -14.329], [-1.844, 10.011, -14.297], [-5.558, 6.594, -14.2], [-7.324, 9.376, -14.278], [-2.181, 12.861, -14.185], [-0.534, 7.108, -14.121], [-4.579, 10.493, -14.112], [-3.25, 7.787, -13.806], [-1.08, 2.067, -13.945], [-2.919, 5.057, -13.645], [1.229, 9.066, -13.689], [-4.848, 13.217, -13.171], [-0.138, 4.55, -13.063], [3.808, 8.339, -13.1], [-5.439, 8.578, -12.234], [-0.825, 13.796, -11.999], [-1.035, 8.872, -12.004], [-7.18, 11.02, -11.601], [1.54, 6.868, -11.461], [-2.588, 11.352, -11.486], [-2.362, 6.346, -11.054], [2.009, 10.955, -11.215], [-6.622, 6.697, -10.177], [-4.644, 11.246, -9.511], [-0.092, 2.167, -9.422], [-4.747, 15.631, -9.417], [-0.153, 11.188, -9.326], [-0.069, 6.592, -9.208], [-4.204, 6.769, -8.906], [-4.457, 4.363, -7.767], [-4.453, 9.192, -7.818], [-4.489, 13.391, -7.918], [-0.017, -0.04, -7.884], [0.017, 4.326, -7.835], [-0.006, 8.966, -7.86], [-2.234, 13.403, -6.376], [-6.702, 8.936, -6.376], [2.234, 4.468, -6.376], [2.234, 8.936, -6.376], [-2.234, 4.468, -6.376], [-2.234, 8.936, -6.376], [-2.234, 11.169, -4.653], [-6.702, 6.702, -4.653], [-6.702, 11.169, -4.653], [2.234, 6.702, -4.653], [-2.234, 2.234, -4.653], [-2.234, 6.702, -4.653], [0.0, 11.169, -2.929], [-4.468, 6.702, -2.929], [-4.468, 11.169, -2.929], [-4.468, 15.637, -2.929], [0.0, 2.234, -2.929], [0.0, 6.702, -2.929], [-4.468, 4.468, -1.464], [-4.468, 8.936, -1.464], [-4.468, 13.403, -1.464], [0.0, 0.0, -1.464], [0.0, 4.468, -1.464], [0.0, 8.936, -1.464], [-2.234, 13.403, 0.0], [-6.702, 8.936, 0.0], [2.234, 4.468, 0.0], [2.234, 8.936, 0.0], [-2.234, 4.468, 0.0], [-2.234, 8.936, 0.0], [-2.234, 11.169, 1.724], [-6.702, 6.702, 1.724], [-6.702, 11.169, 1.724], [2.234, 6.702, 1.724], [-2.234, 2.234, 1.724], [-2.234, 6.702, 1.724], [0.0, 11.169, 3.447], [-4.468, 6.702, 3.447], [-4.468, 11.169, 3.447], [-4.468, 15.637, 3.447], [0.0, 2.234, 3.447], [0.0, 6.702, 3.447], [-4.468, 4.468, 4.912], [-4.468, 8.936, 4.912], [-4.468, 13.403, 4.912], [0.0, 0.0, 4.912], [0.0, 4.468, 4.912], [0.0, 8.936, 4.912], [-2.234, 13.403, 6.376], [-6.702, 8.936, 6.376], [2.234, 4.468, 6.376], [2.234, 8.936, 6.376], [-2.234, 4.468, 6.376], [-2.234, 8.936, 6.376], [-2.122, 11.161, 8.135], [-6.708, 6.728, 8.109], [-6.818, 11.157, 8.102], [2.367, 6.691, 8.102], [-2.236, 2.212, 8.141], [-2.382, 6.71, 8.085], [-4.512, 6.341, 9.809], [-0.007, 2.484, 9.852], [-4.415, 16.009, 9.834], [0.046, 11.359, 9.915], [-0.039, 6.446, 9.701], [-4.535, 11.081, 9.831], [0.011, 8.896, 10.385], [-4.296, 13.563, 10.477], [-4.522, 7.423, 12.108], [0.842, 1.521, 12.089], [-5.395, 10.183, 12.279], [-2.112, 8.903, 12.355], [-2.437, 13.432, 12.522], [1.762, 8.571, 12.52], [-6.376, 13.76, 12.343], [0.186, 6.207, 12.536], [-1.342, 3.992, 13.55], [-2.542, 6.485, 13.997], [-2.212, 11.191, 14.205], [3.363, 10.015, 14.376], [-0.003, 13.445, 13.788], [-6.916, 9.528, 14.344], [-6.014, 6.751, 14.188], [-3.933, 8.75, 14.449], [-4.254, 16.446, 14.41], [1.421, 3.39, 14.321], [-4.445, 13.734, 14.442], [-0.406, 8.342, 14.517], [2.013, 6.603, 14.493], [0.476, 11.002, 14.768], [-4.89, 11.189, 14.631], [-0.454, 5.69, 15.656], [-2.176, 7.722, 16.564], [-1.403, 12.788, 16.352], [-4.328, 6.096, 16.149], [-0.165, 2.814, 16.473], [-5.475, 8.471, 16.639], [-3.326, 10.496, 16.71], [-8.366, 9.131, 16.775], [-2.745, 15.273, 16.615], [2.205, 9.99, 16.883], [-2.766, 4.013, 16.365], [1.869, 4.784, 16.673], [-6.375, 11.058, 16.741], [-0.678, 10.055, 17.016], [3.447, 6.882, 16.923], [0.716, 7.615, 16.94], [-4.328, 13.057, 16.945], [-2.736, 13.491, 18.981], [-3.813, 16.117, 19.054], [3.96, 9.804, 19.22], [2.248, 7.713, 19.264], [1.06, 10.192, 19.298], [0.114, 12.777, 18.789], [-0.937, 15.505, 18.867], [-6.548, 9.253, 19.098], [1.296, 2.982, 19.054], [-1.56, 3.366, 18.93], [-2.562, 5.938, 18.755], [-3.631, 8.661, 18.932], [-4.748, 11.348, 19.061], [-5.728, 14.05, 19.18], [0.191, 5.554, 18.719], [-0.866, 8.2, 19.162], [-1.921, 10.91, 19.148], [-2.609, 15.131, 21.367], [-3.699, 17.782, 21.559], [-0.266, 2.517, 21.471], [2.393, 9.336, 21.66], [1.316, 11.963, 21.399], [-4.148, 5.62, 21.195], [-5.275, 8.294, 21.373], [-6.339, 10.966, 21.383], [1.621, 4.635, 21.43], [-1.264, 5.134, 21.267], [-2.424, 7.718, 21.4], [-3.466, 10.324, 21.355], [-4.391, 13.016, 21.489], [3.475, 6.706, 21.591], [0.569, 7.208, 21.396], [-0.511, 9.831, 21.504], [-1.55, 12.57, 21.396], [-2.915, 13.434, 23.94], [-3.721, 16.082, 23.834], [4.028, 9.595, 24.184], [2.135, 7.609, 23.936], [1.124, 10.262, 23.975], [0.109, 12.894, 23.723], [-0.972, 15.44, 23.572], [-6.544, 9.327, 23.772], [1.272, 2.938, 23.814], [-1.55, 3.375, 23.825], [-2.595, 6.042, 23.702], [-3.547, 8.651, 23.774], [-4.71, 11.321, 23.707], [-5.692, 13.865, 24.018], [0.325, 5.499, 23.712], [-0.769, 8.085, 23.748], [-1.8, 10.818, 23.597]]}, "structure_relaxed_in_r2scan": {"lattice_angstrom": [[4.468, 8.936, 0.0], [-8.936, 8.936, 0.0], [1.76, -4.661, 42.662]], "species": ["Ti", "Ti", "Ti", "Ti", "Ti", "Ti", "Ti", "Ti", "Ti", "Ti", "Ti", "Ti", "Ti", "Ti", "Ti", "Ti", "Ti", "Ti", "Te", "Ti", "Ti", "Ti", "Ti", "Ti", "Ti", "Ti", "Ti", "Ti", "Ti", "Ti", "Ti", "Te", "Te", "Te", "Te", "Te", "Te", "Cd", "Cd", "Cd", "Cd", "Cd", "Cd", "Te", "Te", "Te", "Te", "Te", "Te", "Zn", "Zn", "Zn", "Zn", "Zn", "Zn", "Te", "Te", "Te", "Te", "Te", "Te", "Cd", "Cd", "Cd", "Cd", "Cd", "Cd", "Te", "Te", "Te", "Te", "Te", "Te", "Zn", "Zn", "Zn", "Zn", "Zn", "Zn", "Te", "Te", "Te", "Te", "Te", "Te", "Cd", "Cd", "Cd", "Cd", "Cd", "Cd", "Te", "Te", "Te", "Te", "Te", "Te", "Zn", "Zn", "Zn", "Zn", "Zn", "Zn", "Te", "Te", "Te", "Te", "Te", "Te", "Cd", "Cd", "Cd", "Cd", "Cd", "Cd", "Te", "Te", "Te", "Te", "Te", "Te", "Zn", "Zn", "Zn", "Zn", "Zn", "Te", "Te", "Te", "Te", "Ti", "Te", "Ti", "Ti", "Ti", "Ti", "Ti", "Ti", "Ti", "Te", "Ti", "Ti", "Ti", "Ti", "Te", "Zn", "Ti", "Ti", "Ti", "Ti", "Ti", "Ti", "Ti", "Ti", "Ti", "Ti", "Ti", "Ti", "Ti", "Ti", "Ti", "Ti", "Ti", "Ti", "Ti", "Ti", "Ti", "Ti", "Ti", "Ti", "Ti", "Ti", "Ti", "Ti", "Ti", "Ti", "Ti", "Ti", "Ti", "Ti", "Ti", "Ti", "Ti", "Ti", "Ti", "Ti", "Ti", "Ti", "Ti", "Ti", "Ti", "Ti", "Ti", "Ti", "Ti", "Ti", "Ti", "Ti", "Ti", "Ti", "Ti", "Ti", "Ti", "Ti", "Ti", "Ti", "Ti", "Ti", "Ti", "Ti", "Ti", "Ti", "Ti", "Ti"], "cartesian_positions_angstrom": [[1.882, 4.095, -17.035], [-5.323, 15.158, -16.748], [-1.26, 11.839, -16.662], [-7.649, 8.14, -16.744], [1.955, 11.404, -16.526], [-2.347, 14.407, -16.602], [-3.163, 9.974, -16.696], [-4.898, 7.898, -16.482], [0.828, 6.909, -16.555], [-6.018, 10.483, -16.542], [-4.033, 5.084, -16.221], [-2.115, 7.186, -16.367], [0.211, 1.989, -16.396], [-0.308, 9.276, -16.363], [-4.36, 12.651, -16.064], [-0.717, 4.62, -15.935], [3.082, 8.703, -15.89], [-3.789, 15.368, -14.632], [0.391, 11.602, -14.354], [-7.105, 12.126, -14.572], [2.197, 6.17, -14.351], [-1.861, 10.028, -14.285], [-5.544, 6.616, -14.198], [-7.35, 9.388, -14.328], [-2.23, 12.88, -14.2], [-0.594, 7.094, -14.1], [-4.605, 10.545, -14.113], [-3.276, 7.877, -13.852], [-1.058, 2.056, -13.99], [-2.976, 5.124, -13.69], [1.209, 9.023, -13.7], [-4.895, 13.249, -13.183], [-0.227, 4.532, -13.093], [3.794, 8.322, -13.128], [-5.474, 8.608, -12.247], [-0.852, 13.803, -12.007], [-0.973, 8.932, -11.984], [-7.313, 11.008, -11.737], [1.515, 6.848, -11.471], [-2.709, 11.318, -11.574], [-2.424, 6.467, -11.12], [2.014, 10.871, -11.213], [-6.639, 6.686, -10.165], [-4.67, 11.268, -9.502], [-0.089, 2.154, -9.45], [-4.763, 15.628, -9.422], [-0.144, 11.192, -9.329], [-0.107, 6.59, -9.22], [-4.22, 6.796, -8.91], [-4.448, 4.362, -7.773], [-4.447, 9.23, -7.818], [-4.479, 13.394, -7.907], [-0.013, -0.046, -7.881], [0.018, 4.331, -7.842], [-0.003, 8.985, -7.855], [-2.234, 13.403, -6.376], [-6.702, 8.936, -6.376], [2.234, 4.468, -6.376], [2.234, 8.936, -6.376], [-2.234, 4.468, -6.376], [-2.234, 8.936, -6.376], [-2.234, 11.169, -4.653], [-6.702, 6.702, -4.653], [-6.702, 11.169, -4.653], [2.234, 6.702, -4.653], [-2.234, 2.234, -4.653], [-2.234, 6.702, -4.653], [0.0, 11.169, -2.929], [-4.468, 6.702, -2.929], [-4.468, 11.169, -2.929], [-4.468, 15.637, -2.929], [0.0, 2.234, -2.929], [0.0, 6.702, -2.929], [-4.468, 4.468, -1.464], [-4.468, 8.936, -1.464], [-4.468, 13.403, -1.464], [0.0, 0.0, -1.464], [0.0, 4.468, -1.464], [0.0, 8.936, -1.464], [-2.234, 13.403, 0.0], [-6.702, 8.936, 0.0], [2.234, 4.468, 0.0], [2.234, 8.936, 0.0], [-2.234, 4.468, 0.0], [-2.234, 8.936, 0.0], [-2.234, 11.169, 1.724], [-6.702, 6.702, 1.724], [-6.702, 11.169, 1.724], [2.234, 6.702, 1.724], [-2.234, 2.234, 1.724], [-2.234, 6.702, 1.724], [0.0, 11.169, 3.447], [-4.468, 6.702, 3.447], [-4.468, 11.169, 3.447], [-4.468, 15.637, 3.447], [0.0, 2.234, 3.447], [0.0, 6.702, 3.447], [-4.468, 4.468, 4.912], [-4.468, 8.936, 4.912], [-4.468, 13.403, 4.912], [0.0, 0.0, 4.912], [0.0, 4.468, 4.912], [0.0, 8.936, 4.912], [-2.234, 13.403, 6.376], [-6.702, 8.936, 6.376], [2.234, 4.468, 6.376], [2.234, 8.936, 6.376], [-2.234, 4.468, 6.376], [-2.234, 8.936, 6.376], [-2.097, 11.165, 8.113], [-6.696, 6.724, 8.114], [-6.774, 11.158, 8.111], [2.396, 6.695, 8.088], [-2.24, 2.22, 8.12], [-2.35, 6.713, 8.099], [-4.491, 6.29, 9.816], [0.008, 2.418, 9.835], [-4.401, 15.989, 9.859], [0.057, 11.335, 9.911], [0.013, 6.401, 9.709], [-4.494, 11.063, 9.858], [0.119, 8.861, 10.308], [-4.373, 13.544, 10.486], [-4.59, 7.408, 12.106], [0.906, 1.599, 12.091], [-5.341, 10.08, 12.262], [-2.091, 8.851, 12.347], [-2.394, 13.393, 12.588], [1.796, 8.596, 12.569], [-6.394, 13.68, 12.441], [0.212, 6.259, 12.593], [-1.431, 4.106, 13.228], [-2.586, 6.514, 13.979], [-2.222, 11.076, 14.191], [3.452, 10.17, 14.362], [0.096, 13.437, 13.753], [-6.946, 9.524, 14.358], [-6.004, 6.688, 14.279], [-4.001, 8.761, 14.431], [-4.255, 16.427, 14.377], [1.249, 3.374, 14.378], [-4.378, 13.714, 14.49], [-0.421, 8.318, 14.559], [2.005, 6.591, 14.516], [0.532, 10.993, 14.726], [-4.915, 11.2, 14.578], [-0.489, 5.686, 15.535], [-2.2, 7.793, 16.586], [-1.456, 12.8, 16.235], [-4.295, 6.03, 16.183], [-0.135, 2.693, 16.66], [-5.455, 8.455, 16.658], [-3.327, 10.566, 16.676], [-8.346, 9.025, 16.761], [-2.788, 15.263, 16.673], [2.218, 9.946, 16.849], [-2.739, 3.963, 16.4], [1.772, 4.706, 16.784], [-6.394, 11.01, 16.71], [-0.618, 10.096, 17.01], [3.406, 6.836, 16.893], [0.623, 7.634, 17.005], [-4.441, 13.095, 16.983], [-2.75, 13.457, 18.966], [-3.89, 16.076, 19.086], [3.95, 9.819, 19.171], [2.273, 7.701, 19.223], [1.016, 10.189, 19.289], [0.089, 12.821, 18.684], [-1.026, 15.564, 18.966], [-6.556, 9.24, 19.119], [1.31, 2.959, 19.11], [-1.519, 3.392, 19.105], [-2.555, 5.959, 18.716], [-3.705, 8.669, 18.947], [-4.767, 11.343, 19.021], [-5.776, 14.051, 19.255], [0.176, 5.569, 18.781], [-0.932, 8.244, 19.174], [-1.897, 10.906, 19.109], [-2.654, 15.142, 21.383], [-3.73, 17.786, 21.521], [-0.264, 2.51, 21.524], [2.38, 9.39, 21.592], [1.254, 12.008, 21.314], [-4.118, 5.631, 21.118], [-5.273, 8.346, 21.478], [-6.328, 10.997, 21.39], [1.549, 4.655, 21.432], [-1.301, 5.213, 21.239], [-2.457, 7.77, 21.386], [-3.473, 10.382, 21.306], [-4.413, 13.032, 21.554], [3.466, 6.724, 21.59], [0.556, 7.245, 21.31], [-0.508, 9.857, 21.546], [-1.542, 12.609, 21.324], [-2.989, 13.485, 23.97], [-3.74, 16.112, 23.854], [3.958, 9.668, 24.092], [2.112, 7.663, 23.886], [1.119, 10.304, 23.958], [0.13, 12.923, 23.694], [-1.022, 15.388, 23.551], [-6.698, 9.415, 23.811], [1.237, 3.004, 23.836], [-1.578, 3.442, 23.858], [-2.717, 6.138, 23.668], [-3.492, 8.738, 23.744], [-4.7, 11.298, 23.663], [-5.747, 13.879, 24.073], [0.285, 5.585, 23.678], [-0.788, 8.102, 23.778], [-1.852, 10.862, 23.579]]}}], "notes_on_the_results": {"notes": ["in cells 1 and 2 the two interfaces together are rich in the semiconductor's anions, as the search could choose among a face's endings and add atoms; a real contact with fewer to draw on could have another barrier", "in 1 of its 2 cells the two crystals have mixed, so the interface isn't abrupt: the barrier there is that of the mixed layer found, and not of the contact's own crystal and face, and the interface energy includes the heat of that reaction, as far as this thin cell and short search let it go", "the search could add or remove atoms at the chemical potentials given, as if from a reservoir, and the interface energy includes what that gained; had the two crystals been their only source, with pure elements left over or the alloy's proportions shifted, the same cells would give 0.42 J/m², or less if those elements reacted in turn", "along (001) this ordered alloy is a stack of pure planes, and the search tried only three of each face's four endings, so which parent compound's layer meets the contact, and a surplus of up to a plane, may come from that limit or from only a slight preference"]}, "run_times": ["structure search with the learned potential PET-MAD, 2 runs (129 to 214 atoms): 999 to 1,683 s each on 16 vCPUs (AMD EPYC).", "r²SCAN relaxation in our DFT code (129 atoms): 307 s on 16 vCPUs (AMD EPYC).", "r²SCAN single point in our DFT code (129 atoms): 388 s on 60 vCPUs (Intel Xeon).", "r²SCAN relaxation in our DFT code (214 atoms): 599 s on 60 vCPUs (Intel Xeon).", "r²SCAN single point in our DFT code (214 atoms): 304 s on 60 vCPUs (Intel Xeon)."]}